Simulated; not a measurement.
{"series": "Capture at the levels of As_Si–S_C in 4H-SiC", "what_changes": "the charge", "about": "These values are gathered from the members' own records, and the series may have further members that aren't given here. A pair of members is compared in the methods that have both. The methods disagree on it if two put it in opposite orders, each by more than any stated margin, and it's otherwise too close to tell if one is within that margin. Signs are counted likewise. A percentage is null where the mean size is within the margin. Agreement between methods doesn't show that they're right.", "quantities": [{"quantity": "the level above the valence band, in eV", "methods_and_checks": ["DFT, in supercells of 120 to 224 sites, with the screened hybrid HSE06, r²SCAN with 1/ε∞ of exact exchange (DD-r²SCAN), the middle-range hybrid HISS and plain r²SCAN. Each has its own band edges and its own curves, along the line between the two charges' minima. A small v is a vacancy. HSE06's levels passed their lab check, missing 55 measured ones, mostly in Si, Ge and GaN, by 0.13 eV on average (10% of the gap), while HISS's and r²SCAN's failed it. HSE06's differences within a host missed by 0.14 eV, nearly their own mean size, its only three in oxides were about 0.4 eV too shallow, and no gate oxide or silicon nitride was checked."], "members": [{"member": "(+3/+2)", "note": "It lies on the hexagonal site of C and the hexagonal site of Si. Its own record has further notes.", "HSE06": 1.36, "DD-r²SCAN": 1.44, "HISS": 1.66, "r²SCAN": 0.93}, {"member": "(+2/+1)", "note": "It lies on the hexagonal site of C and the hexagonal site of Si. Its own record has further notes.", "HSE06": 1.45, "DD-r²SCAN": 1.61, "HISS": 1.77, "r²SCAN": 1.08}], "agreement": {"margin": 0.03, "all methods": {"on_each_member's_sign": {"disagree": 0}, "on_each_pair's_order": {"disagree": 0}}, "DD-r²SCAN against HSE06": {"on_each_member's_sign": {"disagree": 0}, "on_each_pair's_order": {"disagree": 0}, "mean_difference": 0.12, "mean_absolute_difference_as_percent_of_the_mean_size": 8.5, "mean_absolute_difference_in_changes_between_members_as_percent_of_their_mean_size": 88.9}, "HISS against HSE06": {"on_each_member's_sign": {"disagree": 0}, "on_each_pair's_order": {"disagree": 0}, "mean_difference": 0.31, "mean_absolute_difference_as_percent_of_the_mean_size": 22.1, "mean_absolute_difference_in_changes_between_members_as_percent_of_their_mean_size": 22.2}, "r²SCAN against HSE06": {"on_each_member's_sign": {"disagree": 0}, "on_each_pair's_order": {"disagree": 0}, "mean_difference": -0.4, "mean_absolute_difference_as_percent_of_the_mean_size": 28.5, "mean_absolute_difference_in_changes_between_members_as_percent_of_their_mean_size": 66.7}}}, {"quantity": "the mean of the two charges' relaxation energies, in eV", "methods_and_checks": ["DFT, in supercells of 120 to 224 sites, with the screened hybrid HSE06, r²SCAN with 1/ε∞ of exact exchange (DD-r²SCAN), the middle-range hybrid HISS and plain r²SCAN. Each has its own band edges and its own curves, along the line between the two charges' minima. A small v is a vacancy. These missed their lab check: 20 in HSE06, mostly in GaN, were too large by 0.17 eV on average (53% of their mean), as an offset and not a factor, though changes within a host were good to 28%."], "members": [{"member": "(+3/+2)", "note": "It lies on the hexagonal site of C and the hexagonal site of Si. Its own record has further notes.", "DD-r²SCAN": 0.81, "HISS": 0.86, "r²SCAN": 0.73}, {"member": "(+2/+1)", "note": "It lies on the hexagonal site of C and the hexagonal site of Si. Its own record has further notes.", "DD-r²SCAN": 0.68, "HISS": 0.72, "r²SCAN": 0.63}]}, {"quantity": "the classical barrier to capturing an electron, in eV, where the level is in the gap and the curves give one under 2.5", "methods_and_checks": ["DFT, in supercells of 120 to 224 sites, with the screened hybrid HSE06, r²SCAN with 1/ε∞ of exact exchange (DD-r²SCAN), the middle-range hybrid HISS and plain r²SCAN. Each has its own band edges and its own curves, along the line between the two charges' minima. A small v is a vacancy. These missed their lab check: half of 16 in HSE06 were 0.12 to 2.3 eV where the measured activation energy is under 0.09, so a high one doesn't show that the real capture is slow."], "members": [{"member": "(+3/+2)", "note": "It lies on the hexagonal site of C and the hexagonal site of Si. Its own record has further notes. HSE06's, DD-r²SCAN's and r²SCAN's rest on an extended curve."}, {"member": "(+2/+1)", "note": "It lies on the hexagonal site of C and the hexagonal site of Si. Its own record has further notes. HSE06's rests on an extended curve."}]}, {"quantity": "the classical barrier to capturing a hole, in eV, where the level is in the gap and the curves give one under 2.5", "methods_and_checks": ["DFT, in supercells of 120 to 224 sites, with the screened hybrid HSE06, r²SCAN with 1/ε∞ of exact exchange (DD-r²SCAN), the middle-range hybrid HISS and plain r²SCAN. Each has its own band edges and its own curves, along the line between the two charges' minima. A small v is a vacancy. These missed their lab check: half of 16 in HSE06 were 0.12 to 2.3 eV where the measured activation energy is under 0.09, so a high one doesn't show that the real capture is slow."], "members": [{"member": "(+3/+2)", "note": "It lies on the hexagonal site of C and the hexagonal site of Si. Its own record has further notes.", "HSE06": 0.09, "r²SCAN": 0.01}, {"member": "(+2/+1)", "note": "It lies on the hexagonal site of C and the hexagonal site of Si. Its own record has further notes."}]}]}